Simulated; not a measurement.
{"step": "Ir(CH2CHCH2)(CO)3* + H* → Ir(CO)3* + CH3CHCH2*", "face": "Ir(100)", "about": "Part of a network of reactions for the thermal atomic layer deposition of Ir on itself. The slab was cut from the crystal at rev-vdW-DF2's lattice (a = 3.859 Å), and is 7.7 Å thick, with its lowest 60% of atoms held. In rev-vdW-DF2 its surface energy is 22% above that of the lowest face that was tried, (111). In rev-vdW-DF2's tests of this slab with Cl, CO and an adatom, a finer k-mesh than the energies' moved an energy of adsorption by up to 0.009 eV (0.5%), a wider cell (where the site was the same) by 0.02 eV (0.9%), and more held layers by 0.06 eV (3.3%), where the percentages are of those energies' mean size. This face is as it was cut. A real clean Ir(100) takes on a denser, nearly hexagonal top layer, which many adsorbates undo, and which wasn't calculated.", "method": "Plane-wave PAW DFT in our DFT code. rev-vdW-DF2 made the structures and vibrations, from starts that learned potentials proposed, and r²SCAN+rVV10, optB88-vdW and RPBE are single points on those structures. optB88-vdW is close kin to rev-vdW-DF2, so their agreement shows little, and RPBE has no dispersion, so it binds large fragments too weakly. A star marks what is adsorbed. Each fragment is alone in its cell on a clean face, where a film that grows is crowded and rough. Energies are electronic, with no zero-point energy unless they say so. The slab is Ir125, with its lowest 75 atoms held, in a cell of 1.86 nm² by 25 Å, with a dipole correction. Its k-mesh is 2×2 shifted for structures and 3×3 shifted for energies, which are extrapolated from a Gaussian smearing of 0.2 eV. Each energy had a search for lower electronic states. rev-vdW-DF2's also tested for a magnet, and the other methods have spin only where it found one. Wavenumbers are with the slab held still, so by the reduced mass the stretch of a bond to one of its atoms is too low, by up to about half where that atom is much the lighter. Reactants and products are each at their lowest found, and apart, from runs that aren't among those timed here. For a metal complex that any cycle doses, a whole silane, H2, O2, O3 and N2O, that is only among the forms in which it lands from the gas. Atoms count as bonded within 1.22 times the sum of their covalent radii plus 0.1 Å, and hollows of different stacking aren't told apart.", "search": "The learned potential PET-MAD began 64 scans, and refined the lowest. Another learned potential climbed from 32 copies of the lowest tops. DFT tried 2 of the lowest paths, and a lower one may exist. Moves between sites and conformers are taken to be faster than the step. One calculator jumped between all these structures, which is the likely cause of any warning on its trajectory's energy.", "known_errors": ["Against 15 barriers of small molecules on Ru, Rh, Ir and NiAl, derived from measurements (three are those of functionals that match molecular beams, one of them RPBE), the mean absolute error was 0.41 eV (46% of the mean size) in rev-vdW-DF2, 0.50 (55%) in r²SCAN+rVV10, 0.35 (39%) in optB88-vdW and 0.16 (18%) in RPBE. On average rev-vdW-DF2 put the 7 from the gas 0.56 eV (77%) too low, the 5 splittings on the surface 0.29 eV (31%) too low and the 3 recombinations 0.28 eV (22%) too high. In rev-vdW-DF2, 29 differences between them of over 0.2 eV (0.87 on average) were 58% off, and 86% had the right sign. So rev-vdW-DF2 missed our pass mark (0.2 eV and 25%, with differences under 50% off and 85% right in sign). RPBE met it. Trends between faces are barely tested. No measured case had a halogen, a precursor or a large ligand, or was on Mo or a silicide.", "In all 26 whole reactions that were checked against tabulated enthalpies (of metal halides, carbonyls and RuO₄), all four methods put the way from the gaseous precursor to the film too far uphill, by a mean 1.6 to 1.9 eV a molecule (47% to 57% of the mean size). Their spread doesn't show this error, and how it's shared among the steps is unknown.", "A random 162 steps were searched again on PET-MAD alone, about three times as hard and from another seed. In rev-vdW-DF2 its top was over 0.1 eV lower (about 14% of a typical barrier) in 24, and that much higher in 11. Only 10 of the lower ones were converged saddles that lead to the products, and those were at most 0.5 eV lower.", "As a test of the program alone, VASP made r²SCAN+rVV10 single points on the same structures for 1099 steps of smaller fragments without spin. Its barriers differed from our DFT code's by a mean 0.004 eV (0.6% of their mean size), and by at most 0.03."], "outcome": "On the lowest proposed path DFT couldn't converge this step's saddle, so the barrier is only an estimate, which may be too high or too low. The top is no stationary point: DFT relaxed it with its reacting coordinates held where PET-MAD's path was highest, and with springs on any other bond within the adsorbate that was about to part. ", "reaction_energy_eV": {"rev-vdW-DF2": 0.06, "r²SCAN+rVV10": 0.15, "optB88-vdW": -0.01, "RPBE": -0.23, "range": "0.38 eV, 338% of their mean size (0.16 eV without RPBE)", "signs": "differ, but only by RPBE's"}, "in_rev-vdW-DF2": {"apart": {"Ir(CH2CHCH2)(CO)3*": "Ir to 4 Ir; C to 1 Ir (×4)", "H*": "H to 2 Ir", "Ir(CO)3*": "Ir to 4 Ir; C to 1 Ir (×2)", "CH3CHCH2*": "C to 1 Ir (×2)"}, "at_the_top": {"bonds_to_the_slab_Å": {"Ir1–Ir(s)": [2.6, 2.73, 2.73, 2.86], "C2–Ir(s)": [2.31], "C5–Ir(s)": [2.18], "C7–Ir(s)": [2.16, 2.32], "H9–Ir(s)": [1.84], "C10–Ir(s)": [2.01], "C12–Ir(s)": [2.01], "H16–Ir(s)": [1.81]}, "own_bonds_Å": {"C2–C5": 1.49, "C5–C7": 1.49, "C7–H9": 1.2, "Ir1–C10": 2.07, "C10–O11": 1.18, "Ir1–C12": 2.06, "C12–O13": 1.19, "Ir1–C14": 1.87, "C14–O15": 1.15, "C2–H16": 1.26}, "bader_charge_e": -0.43, "bader_charges_e": {"Ir1": 0.35, "C2": -0.07, "C5": -0.13, "C7": -0.21, "C10": 0.79, "O11": -1.07, "C12": 0.78, "O13": -1.08, "C14": 0.97, "O15": -1.08}, "work_function_eV": {"clean": 5.81, "with_it": 5.5}, "d_band_centre_of_the_bonded_atoms_when_clean_eV": -2.03, "largest_move_of_a_slab_atom_Å": 0.16, "wavenumbers_cm-1": "49 50 59 67 79 95 104 135 172 189 215 220 260 343 357 380 395 401 408 421 425 441 456 466 501 517 650 739 857 897 980 1034 1080 1129 1176 1252 1388 1472 1481 1627 1772 1793 1959 2009 2702 2925 2973 3073", "structure_Å": "Ir1 0.00 0.00 1.94; C2 -4.22 -1.56 2.46; H3 -5.17 -1.75 2.97; H4 -3.52 -0.95 3.05; C5 -3.60 -2.76 1.84; H6 -4.11 -3.71 2.12; C7 -2.11 -2.84 1.74; H8 -1.56 -2.46 2.62; H9 -1.78 -3.99 1.85; C10 1.07 -1.76 2.12; O11 1.32 -2.48 3.02; C12 -1.75 1.08 2.12; O13 -2.47 1.35 3.03; C14 0.86 0.85 3.36; O15 1.42 1.39 4.21; H16 -4.53 -0.62 1.68; Ir(s) -1.54 -1.55 0.10; Ir(s) -1.63 1.22 0.13; Ir(s) 1.24 -1.62 0.12; Ir(s) 1.24 1.24 0.02; Ir(s) -4.30 -1.56 0.15; Ir(s) -1.52 -4.33 0.06"}}, "notes": ["Whatever has over nine atoms other than H is in a wider cell than the rest. Each energy is taken against its own cell's clean slab."], "run_times": ["a search for a fragment's poses with the learned potential PET-MAD (140 atoms): 1,876 s on 16 vCPUs (AMD EPYC).", "a search for a step's saddles with the learned potential PET-MAD (141 atoms): 6,339 s on 16 vCPUs (AMD EPYC).", "rev-vdW-DF2 search for a saddle and its ends in our DFT code, with the learned potential PET-MAD choosing the steps (141 atoms): 10,224 s on 16 vCPUs (AMD EPYC).", "rev-vdW-DF2 relaxation of a slab in our DFT code (125 atoms): 186 s on 16 vCPUs (Intel Xeon).", "a run of our DFT code that needed more memory, 2 runs (125 to 141 atoms): 294 to 450 s each on 16 vCPUs (AMD EPYC, Intel Xeon).", "rev-vdW-DF2 single point on a slab in our DFT code, with a search for lower electronic states, 2 runs (125 to 141 atoms): 454 to 863 s each on 32 vCPUs (AMD EPYC, Intel Xeon).", "r²SCAN+rVV10 single point on a slab in our DFT code, with a search for lower electronic states, 2 runs (125 to 141 atoms): 405 to 626 s each on 16 vCPUs (AMD EPYC).", "optB88-vdW single point on a slab in our DFT code, with a search for lower electronic states, 2 runs (125 to 141 atoms): 155 to 158 s each on 16 vCPUs (AMD EPYC).", "RPBE single point on a slab in our DFT code, with a search for lower electronic states, 2 runs (125 to 141 atoms): 161 to 231 s each on 16 vCPUs (AMD EPYC, Intel Xeon).", "rev-vdW-DF2 single point on a slab in our DFT code, with a search for lower electronic states (125 atoms): 291 s on 16 vCPUs (Intel Xeon).", "searches for saddles and their ends with a learned potential, and not DFT (141 atoms): 11 s on one shared H100.", "rev-vdW-DF2 force constants of an adsorbate by finite differences in our DFT code, 3 runs (141 atoms): 1,401 to 3,244 s each on 16 vCPUs (AMD EPYC, Intel Xeon)."]}